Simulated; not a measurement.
{"formula": "Sr2NiZn4Ga3", "space_group": "P-4m2", "property": "Bader charges", "method": {"name": "r²SCAN, with Bader's analysis of the density", "program": "our DFT code", "known_error": "In our tests on over 100 crystals, our DFT code's and VASP's mean charges of an element differed by 0.01 e in the median, and by about 0.3 e at most, in perchlorates, where our DFT code's match a calculation with all the electrons."}, "notes": ["Sites are numbered by element in the order of the structure's list, and are given only where an element's atoms differ by 0.05 e or more.", "A Bader charge is not an oxidation state: in a salt it's usually smaller, and in an alloy it also counts how the atoms share the space.", "Our own script averages the atoms' charges, and gives any maximum of the density on a bond between two like atoms of a non-metal or metalloid to those atoms.", "Electrons between the atoms, as in an electride, count as an atom's unless the density has a maximum there."], "values": {"mean_charges_e": {"Sr": 1.37, "Ni": -0.42, "Zn": -0.24, "Ga": -0.45}, "charges_of_unlike_sites_e": {"Zn1": -0.17, "Zn2": -0.17, "Zn3": -0.31, "Ga1": -0.27, "Ga2": -0.54}, "mean_basin_volumes_Å3": {"Sr": 18.8, "Ni": 18.1, "Zn": 18.6, "Ga": 21.7}}, "structure": {"cell": {"a": 4.303, "c": 10.524}, "sites": [["Sr", "2g", 0, 0.5, 0.2438], ["Ni", "1a", 0, 0, 0], ["Zn", "1c", 0.5, 0.5, 0.5], ["Zn", "1d", 0, 0, 0.5], ["Zn", "2g", 0, 0.5, 0.8817], ["Ga", "1b", 0.5, 0.5, 0], ["Ga", "2g", 0, 0.5, 0.6353]], "relaxed_in": "r²SCAN", "starting_structure": "a calculated one from the Alexandria database"}, "ground_state": {"method": "r²SCAN", "program": "our DFT code", "energy_above_hull_meV_per_atom": 86, "magnetic_order": "none"}, "run_times": {"this_property": ["Our DFT code, r²SCAN single point with Bader charges (10 atoms, 432 k-points): 53 s on 4 vCPUs (Intel Xeon)."]}}